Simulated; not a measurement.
{"film": "amorphous SiOₓ with x = 1.5", "guest": "Mg", "charge": "0", "method": "Plane-wave PAW DFT in our DFT code, at Γ, in fixed periodic cells with one added atom of the guest. Many starts were proposed by a learned potential, and r²SCAN found every structure here, with a cutoff of 330 eV, coarse grids and a held total spin. Energies are single points at those structures, with a free spin and the program's search for lower electronic states, in r²SCAN, r²SCAN+rVV10 and PBEsol at 570 eV, and in HSE06 and DD-PBE0 at 510 eV. (The cutoffs are smooth, and the program's warnings quote their upper ends, 10% higher.) Another method may prefer another site, spin or path than r²SCAN's. DD-PBE0 is PBE0 with 1/ε∞ of exact exchange, here 0.39. A full shell with a wide gap was tested for a magnetic state only in r²SCAN. There is no spin–orbit coupling, and no thermal or zero-point term. A cell's highest filled and lowest empty Kohn–Sham levels are given where they lie at the guest, shifted for its images, which can put them outside the gap.", "cells": "The film is modelled by 5 periodic cells, with no surface, which were chosen from 12 for a low energy and a wide gap. Each was built from chosen groups, with no dangling bond, by Wooten, Winer and Weaire's bond switching on our own rough springs, at a chosen 2.2 g/cm³, so its chemistry is assumed, and a deposited film has more defects. The learned potential PET-MAD-S 1.6 then relaxed each, with or without a brief anneal, and kept whichever of 60 or more local disturbances lowered it, and r²SCAN+rVV10 relaxed it to zero stress. This record uses 2 of them.", "check_against_measurements": "This film and charge haven't been checked. In the method's main check, which it missed, singly charged ions' barriers in SiO₂ and As₂Se₃ were about a quarter too low. Six looser comparisons were from 56% too low to 31% too high, and four disputed or doubtful measurements were missed by factors of 2 to 9.", "known_errors": "Cells' barriers scatter by a median 21% of their mean. A missed chain leaves a barrier too high, and a missed site too low. Searched twice as hard from another seed, 11 barriers under 2.8 eV moved by a mean of 7% (37% at worst). Higher ones are usually too high: 11 moved by a mean of 12% (39% at worst), mostly downwards. The RPA, at r²SCAN's structures, differed from 113 full shells' barriers by a mean of 4%, and VASP's r²SCAN from 14 barriers by 1%. In cells four times as large, 9 barriers at charge +1 moved by a mean of 1.4%, and 3 other saddles weren't found again. Real films have rarer and deeper traps, and other defects, than a few small cells do.", "film_alone": {"atoms_in_a_cell": {"Si": 44, "O": 66}, "density_g_per_cm3": 2.22, "r²SCAN_permittivity_at_Γ_as_a_median_of_three_cells": {"static": 4.45, "optical": 2.58}, "gap_at_Γ_eV": {"r²SCAN": 3.25, "r²SCAN+rVV10": 3.2, "PBEsol": 2.83, "HSE06": 4.02, "DD-PBE0": 5.84}}, "definitions": "A cell's barrier is the highest top on the lowest chain of hops found that takes the guest from its lowest site to a site at least 10 Å away, and counts from the lowest site. The search, in r²SCAN, pulled the guest from the low sites in many directions, ran elastic bands between some of them, converged the saddles that mattered, and relaxed to both sides of each. The other methods were run only at the first site and r²SCAN's one or two highest tops, so they can miss their own highest. It's that atom's own barrier, with no field and no other defect. The charge is the whole cell's, and the barrier has no correction for its images. The film's strain energy is that of its atoms as they stand, with the guest taken away, over the untouched film. Its lasting change compares the last site with the first, each emptied and relaxed. Two of the film's atoms count as bonded up to 0.33 Å over their covalent radii's sum, unless both are Si, Ge, B or P and they share two or more N, O or C neighbours. A bond is listed as broken or made only if their distance also changes by over 0.5 Å, and a metal's contacts with metals, Si or Ge aren't listed.", "this_charge's_mean_energy_over_the_stablest_at_mid-gap_eV": {"r²SCAN": 0.0, "HSE06": 0.0}, "methods_spread_percent_of_r²SCAN's": 18, "methods_agree_on_the_cells'_order": true, "by_cell": {"cell 1": {"search": "7 paths that a learned potential proposed, 261 pulls (30 of them drawing together atoms of the film that had lost a bond) and 17 bands met 164 sites and 22 converged saddles, in 14,483 force calls, of which the last 7,488 gained little or nothing.", "r²SCAN": {"lowest_site": {"film's_bonds_changed": {"broken": {"Si–O": 1}}, "neighbours_Å": "O 1.82, O 2.00, O 2.12, O 2.15, O 2.34, O 2.55", "cell's_moment_μB": 0, "highest_filled_level": {"over_the_film's_valence_edge_eV": 0.35, "share_on_the_guest": 0.01}, "film's_strain_energy_eV": 8.39, "atoms_within_3.6_Å_of_the_guest_xyz": "O 0.09 -0.88 1.60; O -0.35 0.86 -1.78; O -2.07 0.42 -0.01; O -0.33 2.09 0.34; O 1.60 -1.27 -1.14; O -1.03 -2.15 -0.89; Si -1.60 1.85 -0.93; Si -0.27 -0.01 -3.16; Si 2.25 -2.37 -0.10; Si -0.22 -1.05 3.12; Si -0.56 -3.38 0.08; Si -3.42 -0.49 0.08; O 1.04 -3.31 0.36; O 2.87 -1.61 1.18; Si 1.71 -1.24 -2.82"}, "highest_top": {"distance_from_the_lowest_site_Å": 2.5, "film's_bonds_changed_since_then": {"made": {"Si–O": 1}}, "neighbours_Å": "O 2.08, O 2.17, O 2.21", "cell's_moment_μB": 0.0, "guest's_Hirshfeld_moment_μB": 0.37, "highest_filled_level": {"over_the_film's_valence_edge_eV": 2.08, "share_on_the_guest": 0.44}, "film's_strain_energy_eV": 3.24, "atoms_within_3.6_Å_of_the_guest_xyz": "O -1.44 1.41 -0.49; O -1.99 -0.85 0.19; O 0.68 -2.10 -0.16; Si -2.73 0.33 -0.90; O 1.51 0.73 2.46; Si 2.14 -2.30 0.65; Si -2.42 -1.35 1.71; O -0.37 -1.99 -2.56; Si 2.62 -0.39 1.96; Si 0.16 -3.01 -1.45; O -2.38 0.03 -2.47; O 0.28 2.91 1.82; O -1.30 -2.43 2.17"}, "hops": [{"neighbours_at_the_top_Å": "O 2.08, O 2.17, O 2.21", "next_site_eV": 1.13, "neighbours_there_Å": "none (the nearest is O at 3.08)", "guest_moves_Å": 3.1, "film's_largest_move_Å": 2.1, "lesser_sites_passed": 2}, {"top_eV": 1.81, "neighbours_at_the_top_Å": "O 2.05, O 2.20, O 2.21, O 2.28, O 2.49", "next_site_eV": 0.47, "neighbours_there_Å": "O 1.84, O 2.07, O 2.07, O 2.11, O 2.52", "guest_moves_Å": 4.2, "film's_largest_move_Å": 1.3, "lesser_sites_passed": 3}, {"top_eV": 2.23, "neighbours_at_the_top_Å": "O 2.08, O 2.09, O 2.22, O 2.28", "next_site_eV": 0.48, "neighbours_there_Å": "O 1.85, O 2.17, O 2.25, Si 2.55", "guest_moves_Å": 2.1, "film's_largest_move_Å": 1.1, "lesser_sites_passed": 2}, {"top_eV": 1.96, "neighbours_at_the_top_Å": "O 1.89, O 1.90, O 2.14, Si 2.71", "next_site_eV": 1.17, "neighbours_there_Å": "O 1.92, O 2.13, O 2.18, O 2.44, Si 2.65", "guest_moves_Å": 4.3, "film's_largest_move_Å": 1.3, "lesser_sites_passed": 3}, {"top_eV": 2.15, "neighbours_at_the_top_Å": "O 1.87, O 2.03, O 2.20, Si 2.99", "next_site_eV": 0.99, "neighbours_there_Å": "O 1.81, O 1.97, O 2.08, O 2.17", "guest_moves_Å": 1.8, "film's_largest_move_Å": 1.6, "lesser_sites_passed": 1}, {"top_eV": 2.33, "neighbours_at_the_top_Å": "O 1.81, O 2.09, O 2.14, O 2.62, O 2.64", "next_site_eV": 1.76, "neighbours_there_Å": "O 1.84, O 2.01, O 2.03, O 2.15", "guest_moves_Å": 2.7, "film's_largest_move_Å": 1.0, "lesser_sites_passed": 1}], "film's_bonds_changed_at_the_end": {"broken": {"Si–O": 1}, "made": {"Si–O": 1}}, "lasting_change_in_the_film_eV": 0.0}}, "cell 2": {"search": "8 paths that a learned potential proposed, 140 pulls (19 of them drawing together atoms of the film that had lost a bond) and 10 bands met 133 sites and 34 converged saddles, in 10,255 force calls, of which the last 3,992 gained little or nothing.", "r²SCAN": {"lowest_site": {"film's_bonds_changed": {"broken": {"Si–Si": 1, "Si–O": 1}, "made": {"Si–O": 1}}, "neighbours_Å": "O 1.97, O 2.04, O 2.11, Si 2.53", "cell's_moment_μB": 0, "film's_strain_energy_eV": 4.79, "atoms_within_3.6_Å_of_the_guest_xyz": "O 0.61 1.84 0.36; O 1.77 -0.17 1.00; O -0.47 0.39 2.02; Si -2.17 -1.16 -0.57; Si 1.08 1.17 2.01; Si -1.90 0.67 2.77; Si 3.41 -0.16 0.89; Si 0.90 3.41 0.12"}, "highest_top": {"distance_from_the_lowest_site_Å": 2.8, "film's_bonds_changed_since_then": {"broken": {"Si–O": 1}, "made": {"Si–Si": 1, "Si–O": 1}}, "neighbours_Å": "O 2.26, O 2.40, O 2.41, O 2.61", "cell's_moment_μB": 0.0, "guest's_Hirshfeld_moment_μB": 0.42, "film's_strain_energy_eV": 0.58, "atoms_within_3.6_Å_of_the_guest_xyz": "O 0.82 0.98 -1.86; O -1.37 1.85 -0.69; O 0.43 -2.32 -0.50; O 2.59 -0.03 -0.36; Si -0.59 1.85 -2.15; O 1.87 -1.81 1.50; O -2.91 0.28 0.77; Si 0.66 -2.79 1.04; Si 2.46 0.78 -1.77; Si -2.81 1.75 0.10; O -0.62 -2.60 1.98; Si 3.10 -1.32 0.53; O -2.57 -2.22 -0.28; Si -0.27 -2.96 -1.86"}, "hops": [{"top_eV": 0.93, "neighbours_at_the_top_Å": "O 1.86, O 2.09, O 2.21, Si 2.67", "next_site_eV": 0.2, "neighbours_there_Å": "O 1.83, O 2.07, O 2.27, Si 2.70", "guest_moves_Å": 2.2, "film's_largest_move_Å": 1.9, "lesser_sites_passed": 1}, {"neighbours_at_the_top_Å": "O 2.26, O 2.40, O 2.41, O 2.61", "next_site_eV": 1.48, "neighbours_there_Å": "none (the nearest is O at 3.11)", "guest_moves_Å": 6.2, "film's_largest_move_Å": 1.5, "lesser_sites_passed": 4}, {"top_eV": 2.03, "neighbours_at_the_top_Å": "O 2.40, O 2.43", "next_site_eV": 1.27, "neighbours_there_Å": "O 2.15, O 2.21", "guest_moves_Å": 5.4, "film's_largest_move_Å": 0.2}, {"top_eV": 1.55, "neighbours_at_the_top_Å": "O 1.98, O 2.22", "next_site_eV": 0.68, "neighbours_there_Å": "O 1.88, O 2.09, O 2.20, O 2.25, Si 2.60", "guest_moves_Å": 3.3, "film's_largest_move_Å": 2.0, "lesser_sites_passed": 1}], "film's_bonds_changed_at_the_end": {"broken": {"Si–O": 2}, "made": {"Si–O": 2, "Si–Si": 1}}, "lasting_change_in_the_film_eV": 0.55}}}, "doubts": ["Some of these results are doubtful; see the notes after them."], "notes_on_the_results": {"doubts": ["At the highest top in cell 1, in r²SCAN, r²SCAN+rVV10, PBEsol and HSE06, an electron lies in the film, away from the guest.", "At the highest top in cell 1, the state in r²SCAN, r²SCAN+rVV10, PBEsol, HSE06 and DD-PBE0 has opposite spins on different atoms, but the structure was found without spin.", "In cell 1 the single points put the barrier far from the search's own, so an electronic state probably differs.", "At the highest top in cell 2, in r²SCAN, r²SCAN+rVV10, HSE06 and DD-PBE0, an electron lies in the film, away from the guest.", "At the highest top in cell 2, the state in r²SCAN, r²SCAN+rVV10, PBEsol, HSE06 and DD-PBE0 has opposite spins on different atoms, but the structure was found without spin.", "In cell 2 the guest leaves the film damaged, so a lower way probably exists, which may be a collective one."]}, "run_times": ["further relaxations at one charge, in r²SCAN at the searches' cutoff, in our DFT code, 2 runs (111 atoms): 1,385 to 1,896 s each on 8 vCPUs (AMD EPYC, Intel Xeon).", "a stretch of the search for hops, in r²SCAN at the searches' cutoff, in our DFT code, 6 runs (111 atoms): 4,643 to 7,624 s each on 16 vCPUs (AMD EPYC, Intel Xeon, Intel Xeon 6975P-C).", "searches for saddles and their ends with a learned potential, and not DFT, 4 runs (111 atoms): 519 to 692 s each on one shared H100.", "saddles from proposed paths, in r²SCAN at the searches' cutoff, in our DFT code, 2 runs (111 atoms): 5,244 to 10,544 s each on 8 vCPUs (AMD EPYC, Intel Xeon).", "bands that could complete a lower chain, in r²SCAN at the searches' cutoff, in our DFT code, 2 runs (111 atoms): 49 to 70 s each on one H100.", "single points in r²SCAN, with the search for lower states, in our DFT code, 7 runs (110 to 111 atoms): 104 to 1,945 s each on 8 vCPUs (AMD EPYC, Intel Xeon).", "single points in r²SCAN, then r²SCAN+rVV10, then PBEsol, with the search for lower states, in our DFT code, 4 runs (111 atoms): 112 to 1,075 s each on 8 vCPUs (Intel Xeon).", "single points in HSE06, then DD-PBE0, with the search for lower states, in our DFT code, 4 runs (111 atoms): 19 to 34 s each on one H100.", "relaxations of the film with the guest taken out, in r²SCAN at the searches' cutoff, in our DFT code, 2 runs (110 atoms): 246 to 269 s each on 4 vCPUs (AMD EPYC, AMD EPYC 9755)."]}